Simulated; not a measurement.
{"formula": "LaPd4Zn8", "space_group": "I4/mmm", "property": "Bader charges", "method": {"name": "r²SCAN, with Bader's analysis of the density", "program": "our DFT code", "known_error": "In our tests on over 100 crystals, our DFT code's and VASP's mean charges of an element differed by 0.01 e in the median, and by about 0.3 e at most, in perchlorates, where our DFT code's match a calculation with all the electrons."}, "notes": ["A Bader charge is not an oxidation state: in a salt it's usually smaller, and in an alloy it also counts how the atoms share the space.", "Our own script averages the atoms' charges, and gives any maximum of the density on a bond between two like atoms of a non-metal or metalloid to those atoms.", "Electrons between the atoms, as in an electride, count as an atom's unless the density has a maximum there."], "structure": {"cell": {"a": 8.802, "c": 5.418}, "sites": [["La", "2a", 0, 0, 0], ["Pd", "8f", 0.25, 0.25, 0.25], ["Zn", "8i", 0.3527, 0, 0], ["Zn", "8j", 0.276, 0.5, 0]], "relaxed_in": "r²SCAN", "starting_structure": "a calculated one from the Alexandria database"}, "values": {"mean_charges_e": {"La": 1.53, "Pd": -0.69, "Zn": 0.15}, "mean_basin_volumes_Å3": {"La": 21.3, "Pd": 18.3, "Zn": 14.4}}, "ground_state": {"method": "r²SCAN", "program": "our DFT code", "energy_above_hull_meV_per_atom": 67, "magnetic_order": "none"}, "run_times": {"this_property": ["Our DFT code, r²SCAN single point with Bader charges (13 atoms, 500 k-points): 67 s on 4 vCPUs (Intel Xeon)."]}}